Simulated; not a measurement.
{"formula": "Mo2CoIr", "space_group": "Pmm2", "property": "relaxed structure and formation energy", "method": {"name": "r²SCAN", "program": "dft", "known_error": "On magnetic metals in our tests, it missed measured formation enthalpies by 0.08 eV per atom and volumes by 2% on average. Its competing phases and elements may have used any of our builds. Put on one zero, their energies agreed within 0.13 meV per atom in nine of ten, but about one magnetic run in fifty ended in another state."}, "notes": ["A learned potential took the relaxation's first steps, and DFT finished it. No distortion of lower symmetry was looked for, except any that an order of spins or orbitals brings, so the crystal may be unstable against one.", "The values with spin–orbit coupling rest on a further run, with no atom moved and the spins started along c. All the others leave it out.", "The hull is built from a list of measured and predicted phases of these elements, in the same method. Most of those were relaxed by a learned potential and then loosely by DFT, which in a few left the potential's cell as it was.", "In our tests the cohesive energies of 22 transition metals missed by 0.4 eV per atom on average, and a compound carries its elements' errors in proportion.", "The states at the Fermi level are averaged over about 0.1 eV.", "A label such as Mo1 counts that element's sites, in the structure's order.", "The formation energy is relative to bcc Mo, ferromagnetic fcc Co (lower in r²SCAN than its usual form) and fcc Ir.", "Our list of phases has no other structure of this formula, so none was compared.", "r²SCAN puts the magnetic metals Cr, Fe and Co too low in energy beside many of their compounds, so one that has been made can seem unstable, most of all where that element is among its competing phases. In our tests, the formation energies of CoSb, Co₂P, Zr₂Co, HfCo₂, FeGe, FeSi and Cr₃Si lay about 0.1 to 0.2 eV per atom above measured ones, but those of Pt's alloys with Cr or Fe (CrPt₃, FePt, FePt₃ and Fe₃Pt) lay about as far below.", "r²SCAN can give a metal moments that are too large, or that the real one lacks, and can choose the wrong order."], "structure": {"cell": {"a": 2.729, "b": 4.361, "c": 4.719}, "sites": [["Mo", "1a", 0, 0, 0], ["Mo", "1b", 0, 0.5, 0.3502], ["Co", "1c", 0.5, 0, 0.4858], ["Ir", "1d", 0.5, 0.5, 0.8351]], "relaxed_in": "r²SCAN", "before_relaxation": {"source": "a calculated one from the Alexandria database", "space_group": "Pmm2", "cell": {"a": 2.739, "b": 4.355, "c": 4.754}, "sites": [["Mo", "1a", 0, 0, 0], ["Mo", "1b", 0, 0.5, 0.3495], ["Co", "1c", 0.5, 0, 0.4871], ["Ir", "1d", 0.5, 0.5, 0.8349]]}}, "values": {"formation_energy_eV_per_atom": -0.075, "energy_above_hull_meV_per_atom": 95, "cohesive_energy_eV_per_atom": 5.85, "band_gap_eV": 0.0, "states_at_fermi_level_per_eV_per_atom": 0.78, "unenhanced_sommerfeld_coefficient_mJ_per_K2_per_mol_of_atoms": 1.85, "density_g_per_cm3": 13.1, "volume_Å3_per_atom": 14.04, "magnetic_order": "antiferromagnetic", "kind_of_order_is_decided_in_this_method": true, "net_moment_μB_per_formula_unit": 0.0, "formation_energy_with_spin_orbit_eV_per_atom": -0.077, "band_gap_with_spin_orbit_eV": 0.0, "states_at_fermi_level_with_spin_orbit_per_eV_per_atom": 0.79, "dimensions_of_bonding": 3, "is_polar": true, "nearest_neighbours_Å": {"Mo–Co": 2.65, "Mo–Ir": 2.66}, "neighbours": {"Mo1": "4 Co (2 at 2.67 and 2 at 2.78 Å), 4 Ir at 2.69 Å and 4 Mo (2 at 2.73 and 2 at 2.74 Å) [anticuboctahedron]", "Mo2": "4 Co at 2.65 Å, 4 Ir (2 at 2.66 and 2 at 2.79 Å) and 4 Mo (2 at 2.73 and 2 at 2.74 Å) [anticuboctahedron]", "Co": "8 Mo (4 at 2.65, 2 at 2.67 and 2 at 2.78 Å), 2 Co at 2.73 Å and 2 Ir at 2.73 Å [anticuboctahedron]", "Ir": "8 Mo (2 at 2.66, 4 at 2.69 and 2 at 2.79 Å), 2 Ir at 2.73 Å and 2 Co at 2.73 Å [anticuboctahedron]"}, "lowest_mixture_of_other_formulas": [{"formula": "MoIr", "space_group": "Pmma", "share_of_atoms": 0.5, "formation_energy_eV_per_atom": -0.34, "structure_is_from": "the Materials Project"}, {"formula": "Co", "share_of_atoms": 0.25}, {"formula": "Mo", "share_of_atoms": 0.25}], "energy_above_that_mixture_meV_per_atom": 95}, "run_times": {"relaxation_and_ground_state": ["The learned potential PET-OMat, first guess at the structure, which DFT may not use (4 atoms): 8 s on 4 vCPUs (AMD EPYC).", "r²SCAN single point, 15 runs: from 13 s (4 atoms, 168 k-points, spin-polarised) to 51 s (8 atoms, 294 k-points, spin-polarised, light settings) on 4 vCPUs (Intel Xeon), summing to 7.4 min.", "r²SCAN single point, 7 runs (spin-polarised): from 17 s (16 atoms, 144 k-points, light settings) to 2.4 min (16 atoms, 1,024 k-points) on 16 vCPUs (Intel Xeon), summing to 6.9 min.", "r²SCAN relaxation, 9 runs (spin-polarised): from 13 s (8 atoms, 7×7×7 k-mesh, 5 steps) to 3.1 min (16 atoms, 1,024 k-points, 4 steps) on 16 vCPUs, summing to 8.7 min.", "r²SCAN single point with band energies (8 atoms, 2,048 k-points, bands at 320 k-points, spin-polarised): 46 s on 16 vCPUs (AMD EPYC).", "r²SCAN single point with density of states (8 atoms, 216 k-points, 1,728-point k-mesh for the density of states, spin-polarised): 22 s on 16 vCPUs (Intel Xeon).", "r²SCAN+SOC single point with density of states (8 atoms, 216 k-points, 1,728-point k-mesh for the density of states): 53 s on 16 vCPUs (Intel Xeon).", "Together these used 5.2 vCPU-hours."]}}